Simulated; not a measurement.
{"material": "amorphous Lu₂Zr₂O₇ on GaN", "family": "amorphous insulators on GaN and silicon carbide", "design": {"channel": "GaN", "host": "Lu", "guest": "Zr", "share": 0.5, "nitrogen": 0}, "what": "one periodic stack of amorphous Lu₂Zr₂O₇ and GaN(0001), with two interfaces", "formula": "Ga120Lu20Zr20H18N120O79", "method": "Quenched from the melt with the learned potential PET-MAD, and partly relaxed in r²SCAN with the channel's inner planes held. The barriers use this stack's line-up, HSE06 edges for the channel, and dielectric-dependent PBE0 edges for the vibrating glass. The channel is two mirrored halves, whose backs are capped with hydrogen and face each other across a gap.", "check_against_measurements": {"summary": "Barriers for holes were compared with 18 photoemission values from three groups, mostly of simple oxides on GaN. A change of insulator within one group's values was 0.63 eV off, against 1.03 eV for predicting no change, but among the metal oxides alone it was hardly better than predicting no change. Barriers for electrons failed the same check (1.6 eV off, no better than no change), and oxynitrides, the interface's own dipole and the other properties are unchecked.", "properties": {"barrier for holes": {"bar": "missed, with an error in a change of 0.63 eV, where 0.5 was allowed and predicting no change gives 1.03", "least_change_taken_as_resolved": "0.65 eV"}}, "failed": {"barrier for electrons": "an error in a change of 1.63 eV, against a bar of 0.50 and 1.60 for predicting no change"}}, "known_limit": "Against 12 measured cases on GaN and SiC, ten of this method's conduction edges were within about 0.8 eV, as often high as low. MgO's was about 3 eV too low, and that of an oxide of Al and Ti 1.5 eV too high. So a change in the barrier for electrons between insulators was no better than predicting none.", "caveats": ["By our own rule, a cell is partly crystallised if its cations' strongest Bragg peak is over half a perfect crystal's. Glassy ones have 0.15 to 0.4 of it, and some lie between.", "The hybrid's gaps of these glasses can miss those of real films by about 2 eV either way. Silica's is 9.9 eV against a measured 8.9 (Afanas'ev and Stesmans, 2000), and MgO's barriers on GaN are 2.3 eV for holes and 0.1 for electrons, against a measured 1.2 and 2.8 (Supardan and colleagues, 2019)."], "against_photoemission": "This very pair wasn't compared. In the check's ZrO₂ on GaN, the insulator's conduction edge over the channel's valence edge is 0.32 eV below one group's measured value, and the barrier for holes is 0.75 eV above one group's measured value. This design may miss by another amount.", "quench_ps": 13.8, "partly_crystallised": false, "strongest_bragg_peak_of_the_cations": 0.317, "barriers_ev": {"electrons": 1.147, "holes": 1.544}, "r2scan_gap_at_one_k_point_ev": 2.394, "largest_force_left_ev_angstrom": 0.415, "structure_from_learned_potential": {"lattice_angstrom": [[9.567, 5.524, 0.0], [-9.567, 5.524, 0.0], [0.0, 0.0, 47.575]], "sites_fractional": [["Ga", 0.9962, 0.5, 0.589], ["Ga", 0.1609, 0.8372, 0.5888], ["Ga", 0.9942, 0.0062, 0.5903], ["Ga", 0.1756, 0.3388, 0.5893], ["Ga", 0.3254, 0.6725, 0.5888], ["Ga", 0.3264, 0.1654, 0.588], ["Ga", 0.4995, 0.5125, 0.5885], ["Ga", 0.6639, 0.8377, 0.5887], ["Ga", 0.5026, 0.0065, 0.5905], ["Ga", 0.6599, 0.3432, 0.5902], ["Ga", 0.832, 0.6719, 0.5923], ["Ga", 0.8331, 0.1732, 0.5897], ["N", 0.1593, 0.6705, 0.5756], ["N", 0.3331, 0.0006, 0.5764], ["N", 0.1621, 0.1669, 0.5755], ["N", 0.3329, 0.5099, 0.5752], ["N", 0.4963, 0.8385, 0.5762], ["N", 0.4922, 0.3387, 0.5762], ["N", 0.669, 0.6735, 0.5759], ["N", 0.8286, 0.0058, 0.5759], ["N", 0.6666, 0.1759, 0.5773], ["N", 0.8301, 0.504, 0.5769], ["N", 0.997, 0.8401, 0.5765], ["N", 0.0026, 0.3348, 0.5765], ["Ga", 0.1657, 0.6671, 0.5349], ["Ga", 0.3335, 0.9995, 0.5352], ["Ga", 0.1655, 0.1662, 0.5349], ["Ga", 0.3332, 0.5011, 0.5347], ["Ga", 0.4995, 0.834, 0.5352], ["Ga", 0.4992, 0.3341, 0.5351], ["Ga", 0.6679, 0.6677, 0.5352], ["Ga", 0.8331, 0.0009, 0.5351], ["Ga", 0.6668, 0.1679, 0.5357], ["Ga", 0.8329, 0.501, 0.5357], ["Ga", 0.9991, 0.834, 0.5356], ["Ga", 0.0005, 0.3332, 0.5354], ["N", 0.0, 0.5, 0.5217], ["N", 0.1667, 0.8333, 0.5217], ["N", 0.0, 0.0, 0.5217], ["N", 0.1667, 0.3333, 0.5217], ["N", 0.3333, 0.6667, 0.5217], ["N", 0.3333, 0.1667, 0.5217], ["N", 0.5, 0.5, 0.5217], ["N", 0.6667, 0.8333, 0.5217], ["N", 0.5, 0.0, 0.5217], ["N", 0.6667, 0.3333, 0.5217], ["N", 0.8333, 0.6667, 0.5217], ["N", 0.8333, 0.1667, 0.5217], ["Ga", 0.0, 0.5, 0.4806], ["Ga", 0.1667, 0.8333, 0.4806], ["Ga", 0.0, 0.0, 0.4806], ["Ga", 0.1667, 0.3333, 0.4806], ["Ga", 0.3333, 0.6667, 0.4806], ["Ga", 0.3333, 0.1667, 0.4806], ["Ga", 0.5, 0.5, 0.4806], ["Ga", 0.6667, 0.8333, 0.4806], ["Ga", 0.5, 0.0, 0.4806], ["Ga", 0.6667, 0.3333, 0.4806], ["Ga", 0.8333, 0.6667, 0.4806], ["Ga", 0.8333, 0.1667, 0.4806], ["N", 0.1667, 0.6667, 0.4671], ["N", 0.3333, 1.0, 0.4671], ["N", 0.1667, 0.1667, 0.4671], ["N", 0.3333, 0.5, 0.4671], ["N", 0.5, 0.8333, 0.4671], ["N", 0.5, 0.3333, 0.4671], ["N", 0.6667, 0.6667, 0.4671], ["N", 0.8333, 1.0, 0.4671], ["N", 0.6667, 0.1667, 0.4671], ["N", 0.8333, 0.5, 0.4671], ["N", 0.0, 0.8333, 0.4671], ["N", 1.0, 0.3333, 0.4671], ["Ga", 0.1667, 0.6667, 0.426], ["Ga", 0.3333, 1.0, 0.426], ["Ga", 0.1667, 0.1667, 0.426], ["Ga", 0.3333, 0.5, 0.426], ["Ga", 0.5, 0.8333, 0.426], ["Ga", 0.5, 0.3333, 0.426], ["Ga", 0.6667, 0.6667, 0.426], ["Ga", 0.8333, 1.0, 0.426], ["Ga", 0.6667, 0.1667, 0.426], ["Ga", 0.8333, 0.5, 0.426], ["Ga", 0.0, 0.8333, 0.426], ["Ga", 1.0, 0.3333, 0.426], ["N", 0.0, 0.5, 0.4125], ["N", 0.1667, 0.8333, 0.4125], ["N", 0.0, 0.0, 0.4125], ["N", 0.1667, 0.3333, 0.4125], ["N", 0.3333, 0.6667, 0.4125], ["N", 0.3333, 0.1667, 0.4125], ["N", 0.5, 0.5, 0.4125], ["N", 0.6667, 0.8333, 0.4125], ["N", 0.5, 0.0, 0.4125], ["N", 0.6667, 0.3333, 0.4125], ["N", 0.8333, 0.6667, 0.4125], ["N", 0.8333, 0.1667, 0.4125], ["Ga", 0.0, 0.5, 0.3714], ["Ga", 0.1667, 0.8333, 0.3714], ["Ga", 0.0, 0.0, 0.3714], ["Ga", 0.1667, 0.3333, 0.3714], ["Ga", 0.3333, 0.6667, 0.3714], ["Ga", 0.3333, 0.1667, 0.3714], ["Ga", 0.5, 0.5, 0.3714], ["Ga", 0.6667, 0.8333, 0.3714], ["Ga", 0.5, 0.0, 0.3714], ["Ga", 0.6667, 0.3333, 0.3714], ["Ga", 0.8333, 0.6667, 0.3714], ["Ga", 0.8333, 0.1667, 0.3714], ["N", 0.1667, 0.6667, 0.3579], ["N", 0.3333, 1.0, 0.3579], ["N", 0.1667, 0.1667, 0.3579], ["N", 0.3333, 0.5, 0.3579], ["N", 0.5, 0.8333, 0.3579], ["N", 0.5, 0.3333, 0.3579], ["N", 0.6667, 0.6667, 0.3579], ["N", 0.8333, 1.0, 0.3579], ["N", 0.6667, 0.1667, 0.3579], ["N", 0.8333, 0.5, 0.3579], ["N", 0.0, 0.8333, 0.3579], ["N", 1.0, 0.3333, 0.3579], ["H", 0.3333, 1.0, 0.3365], ["H", 0.1667, 0.1667, 0.3365], ["H", 0.3333, 0.5, 0.3365], ["H", 0.5, 0.8333, 0.3365], ["H", 0.6667, 0.6667, 0.3365], ["H", 0.6667, 0.1667, 0.3365], ["H", 0.8333, 0.5, 0.3365], ["H", 0.0, 0.8333, 0.3365], ["H", 1.0, 0.3333, 0.3365], ["Ga", 0.9941, 0.4948, 0.0001], ["Ga", 0.1705, 0.8364, 0.0002], ["Ga", 0.0031, 0.0024, 0.9999], ["Ga", 0.1636, 0.3338, 0.0019], ["Ga", 0.3287, 0.6647, 0.9979], ["Ga", 0.3311, 0.1668, 0.9996], ["Ga", 0.4981, 0.4998, 0.007], ["Ga", 0.6638, 0.8326, 0.9991], ["Ga", 0.5, 0.9977, 0.0001], ["Ga", 0.6635, 0.335, 0.001], ["Ga", 0.8362, 0.6673, 0.9983], ["Ga", 0.8302, 0.1628, 0.9998], ["N", 0.1624, 0.6639, 0.0129], ["N", 0.3349, 0.0028, 0.0134], ["N", 0.168, 0.1683, 0.0143], ["N", 0.3322, 0.5017, 0.0142], ["N", 0.4972, 0.8301, 0.0135], ["N", 0.4943, 0.3313, 0.0145], ["N", 0.6684, 0.6665, 0.0125], ["N", 0.8322, 0.9972, 0.0133], ["N", 0.6643, 0.1656, 0.0136], ["N", 0.832, 0.5017, 0.0141], ["N", 0.0017, 0.8348, 0.0131], ["N", 0.9952, 0.3311, 0.0139], ["Ga", 0.1661, 0.6662, 0.054], ["Ga", 0.3337, 0.0003, 0.0544], ["Ga", 0.1669, 0.1664, 0.0548], ["Ga", 0.3319, 0.5009, 0.0554], ["Ga", 0.4995, 0.8328, 0.0541], ["Ga", 0.4991, 0.3313, 0.0556], ["Ga", 0.6693, 0.6689, 0.0548], ["Ga", 0.8335, 1.0, 0.0542], ["Ga", 0.6665, 0.166, 0.0544], ["Ga", 0.8337, 0.5008, 0.0545], ["Ga", 0.0005, 0.8337, 0.0541], ["Ga", 0.9986, 0.333, 0.0547], ["N", 0.0, 0.5, 0.068], ["N", 0.1667, 0.8333, 0.068], ["N", 0.0, 0.0, 0.068], ["N", 0.1667, 0.3333, 0.068], ["N", 0.3333, 0.6667, 0.068], ["N", 0.3333, 0.1667, 0.068], ["N", 0.5, 0.5, 0.068], ["N", 0.6667, 0.8333, 0.068], ["N", 0.5, 0.0, 0.068], ["N", 0.6667, 0.3333, 0.068], ["N", 0.8333, 0.6667, 0.068], ["N", 0.8333, 0.1667, 0.068], ["Ga", 0.0, 0.5, 0.1092], ["Ga", 0.1667, 0.8333, 0.1092], ["Ga", 0.0, 0.0, 0.1092], ["Ga", 0.1667, 0.3333, 0.1092], ["Ga", 0.3333, 0.6667, 0.1092], ["Ga", 0.3333, 0.1667, 0.1092], ["Ga", 0.5, 0.5, 0.1092], ["Ga", 0.6667, 0.8333, 0.1092], ["Ga", 0.5, 0.0, 0.1092], ["Ga", 0.6667, 0.3333, 0.1092], ["Ga", 0.8333, 0.6667, 0.1092], ["Ga", 0.8333, 0.1667, 0.1092], ["N", 0.1667, 0.6667, 0.1226], ["N", 0.3333, 1.0, 0.1226], ["N", 0.1667, 0.1667, 0.1226], ["N", 0.3333, 0.5, 0.1226], ["N", 0.5, 0.8333, 0.1226], ["N", 0.5, 0.3333, 0.1226], ["N", 0.6667, 0.6667, 0.1226], ["N", 0.8333, 1.0, 0.1226], ["N", 0.6667, 0.1667, 0.1226], ["N", 0.8333, 0.5, 0.1226], ["N", 0.0, 0.8333, 0.1226], ["N", 1.0, 0.3333, 0.1226], ["Ga", 0.1667, 0.6667, 0.1638], ["Ga", 0.3333, 1.0, 0.1638], ["Ga", 0.1667, 0.1667, 0.1638], ["Ga", 0.3333, 0.5, 0.1638], ["Ga", 0.5, 0.8333, 0.1638], ["Ga", 0.5, 0.3333, 0.1638], ["Ga", 0.6667, 0.6667, 0.1638], ["Ga", 0.8333, 1.0, 0.1638], ["Ga", 0.6667, 0.1667, 0.1638], ["Ga", 0.8333, 0.5, 0.1638], ["Ga", 0.0, 0.8333, 0.1638], ["Ga", 1.0, 0.3333, 0.1638], ["N", 0.0, 0.5, 0.1772], ["N", 0.1667, 0.8333, 0.1772], ["N", 0.0, 0.0, 0.1772], ["N", 0.1667, 0.3333, 0.1772], ["N", 0.3333, 0.6667, 0.1772], ["N", 0.3333, 0.1667, 0.1772], ["N", 0.5, 0.5, 0.1772], ["N", 0.6667, 0.8333, 0.1772], ["N", 0.5, 0.0, 0.1772], ["N", 0.6667, 0.3333, 0.1772], ["N", 0.8333, 0.6667, 0.1772], ["N", 0.8333, 0.1667, 0.1772], ["Ga", 0.0, 0.5, 0.2184], ["Ga", 0.1667, 0.8333, 0.2184], ["Ga", 0.0, 0.0, 0.2184], ["Ga", 0.1667, 0.3333, 0.2184], ["Ga", 0.3333, 0.6667, 0.2184], ["Ga", 0.3333, 0.1667, 0.2184], ["Ga", 0.5, 0.5, 0.2184], ["Ga", 0.6667, 0.8333, 0.2184], ["Ga", 0.5, 0.0, 0.2184], ["Ga", 0.6667, 0.3333, 0.2184], ["Ga", 0.8333, 0.6667, 0.2184], ["Ga", 0.8333, 0.1667, 0.2184], ["N", 0.1667, 0.6667, 0.2318], ["N", 0.3333, 1.0, 0.2318], ["N", 0.1667, 0.1667, 0.2318], ["N", 0.3333, 0.5, 0.2318], ["N", 0.5, 0.8333, 0.2318], ["N", 0.5, 0.3333, 0.2318], ["N", 0.6667, 0.6667, 0.2318], ["N", 0.8333, 1.0, 0.2318], ["N", 0.6667, 0.1667, 0.2318], ["N", 0.8333, 0.5, 0.2318], ["N", 0.0, 0.8333, 0.2318], ["N", 1.0, 0.3333, 0.2318], ["H", 0.3333, 1.0, 0.2533], ["H", 0.1667, 0.1667, 0.2533], ["H", 0.3333, 0.5, 0.2533], ["H", 0.5, 0.8333, 0.2533], ["H", 0.6667, 0.6667, 0.2533], ["H", 0.6667, 0.1667, 0.2533], ["H", 0.8333, 0.5, 0.2533], ["H", 0.0, 0.8333, 0.2533], ["H", 1.0, 0.3333, 0.2533], ["O", 0.2952, 0.8426, 0.6781], ["Lu", 0.1734, 0.8573, 0.7114], ["Zr", 0.5412, 0.5282, 0.8239], ["O", 0.9677, 0.0119, 0.6287], ["O", 0.3533, 0.1152, 0.7895], ["O", 0.4793, 0.1796, 0.6731], ["O", 0.0295, 0.4717, 0.6809], ["O", 0.6303, 0.1792, 0.8493], ["O", 0.3557, 0.3966, 0.8461], ["O", 0.6215, 0.7696, 0.6884], ["O", 0.3181, 0.1477, 0.6268], ["Zr", 0.7423, 0.2899, 0.8189], ["O", 0.2978, 0.3673, 0.909], ["Zr", 0.744, 0.1674, 0.7226], ["O", 0.3089, 0.1758, 0.7302], ["O", 0.4852, 0.6678, 0.8991], ["O", 0.2471, 0.8736, 0.7544], ["O", 0.3168, 0.9226, 0.8408], ["O", 0.1223, 0.538, 0.7789], ["Zr", 0.6617, 0.7957, 0.88], ["Lu", 0.7922, 0.993, 0.6537], ["O", 0.1153, 0.3791, 0.865], ["O", 0.1867, 0.84, 0.9606], ["O", 0.3121, 0.6885, 0.6275], ["Lu", 0.0404, 0.984, 0.8862], ["Zr", 0.4186, 0.8136, 0.8349], ["O", 0.0108, 0.4867, 0.627], ["Zr", 0.0857, 0.688, 0.7679], ["O", 0.1991, 0.9708, 0.9081], ["Zr", 0.3204, 0.4909, 0.8792], ["O", 0.3249, 0.6579, 0.9604], ["O", 0.4562, 0.6528, 0.8213], ["O", 0.166, 0.3424, 0.964], ["Zr", 0.1133, 0.1126, 0.7079], ["O", 0.8355, 0.8524, 0.9005], ["O", 0.1596, 0.8461, 0.6294], ["Lu", 0.4748, 0.686, 0.649], ["Zr", 0.3705, 0.0327, 0.9354], ["O", 0.0212, 0.0343, 0.9621], ["O", 0.3352, 0.5582, 0.6831], ["O", 0.6486, 0.1572, 0.7861], ["O", 0.6774, 0.6451, 0.8558], ["O", 0.4919, 0.4195, 0.6916], ["O", 0.8086, 0.2671, 0.8969], ["Lu", 0.6796, 0.227, 0.6537], ["O", 0.404, 0.9076, 0.9045], ["O", 0.8714, 0.6868, 0.9601], ["O", 0.5863, 0.363, 0.7484], ["O", 0.6485, 0.345, 0.9641], ["Zr", 0.6914, 0.5463, 0.768], ["O", 0.8164, 0.1551, 0.9611], ["Lu", 0.8072, 0.8749, 0.7231], ["O", 0.646, 0.847, 0.6271], ["Zr", 0.2857, 0.251, 0.7714], ["Zr", 0.0235, 0.6732, 0.9436], ["O", 0.5151, 0.0352, 0.6303], ["O", 0.676, 0.4321, 0.8097], ["O", 0.21, 0.3766, 0.7946], ["Zr", 0.4504, 0.0225, 0.7724], ["O", 0.3212, 0.1615, 0.9596], ["O", 0.1887, 0.0183, 0.6807], ["Lu", 0.4829, 0.8034, 0.9367], ["Zr", 0.5061, 0.263, 0.7136], ["Zr", 0.4991, 0.5919, 0.7092], ["O", 0.0959, 0.2627, 0.6869], ["O", 0.8509, 0.6928, 0.6297], ["O", 0.8362, 0.1851, 0.6305], ["O", 0.6742, 0.9627, 0.9079], ["O", 0.1239, 0.1256, 0.7955], ["O", 0.6295, 0.3519, 0.6286], ["O", 0.116, 0.637, 0.7255], ["O", 0.2127, 0.3447, 0.6271], ["O", 0.5993, 0.9119, 0.8556], ["O", 0.7237, 0.6751, 0.8007], ["O", 0.357, 0.5615, 0.7386], ["Lu", 0.7697, 0.295, 0.9411], ["O", 0.6649, 0.6649, 0.7383], ["Lu", 0.8412, 0.9954, 0.938], ["O", 0.9149, 0.9626, 0.6848], ["O", 0.9272, 0.3501, 0.734], ["Lu", 0.2083, 0.8129, 0.8797], ["Lu", 0.3428, 0.5927, 0.7816], ["O", 0.0361, 0.825, 0.8564], ["Zr", 0.1832, 0.2184, 0.9394], ["O", 0.2789, 0.6695, 0.8624], ["Lu", 0.0452, 0.3297, 0.6481], ["Lu", 0.869, 0.6575, 0.8325], ["Zr", 0.6148, 0.0858, 0.8871], ["Lu", 0.0062, 0.296, 0.7718], ["O", 0.6616, 0.8338, 0.9607], ["O", 0.5021, 0.5368, 0.6273], ["O", 0.0335, 0.7679, 0.8008], ["Zr", 0.9179, 0.5229, 0.7087], ["O", 0.933, 0.2567, 0.8149], ["O", 0.8917, 0.4784, 0.8414], ["O", 0.0214, 0.9326, 0.7307], ["O", 0.4807, 0.9782, 0.9613], ["O", 0.7271, 0.3418, 0.6985], ["Zr", 0.3397, 0.0034, 0.6512], ["Lu", 0.9873, 0.8592, 0.6531], ["Lu", 0.1626, 0.4506, 0.7129], ["O", 0.9675, 0.4871, 0.9604], ["O", 0.4622, 0.4583, 0.7832], ["Lu", 0.1379, 0.6606, 0.6529], ["O", 0.5523, 0.1732, 0.9164], ["O", 0.1051, 0.098, 0.8486], ["Zr", 0.1172, 0.2654, 0.8308], ["O", 0.8827, 0.5892, 0.7503], ["O", 0.4099, 0.8336, 0.7912], ["O", 0.9889, 0.7029, 0.6856], ["O", 0.8139, 0.0551, 0.7412], ["O", 0.1413, 0.2654, 0.7426], ["Lu", 0.9717, 0.4415, 0.8773], ["O", 0.0256, 0.1324, 0.9118], ["Lu", 0.1661, 0.9745, 0.82], ["O", 0.533, 0.094, 0.7318], ["O", 0.7337, 0.1042, 0.6839], ["O", 0.0389, 0.628, 0.9024], ["Lu", 0.4413, 0.3454, 0.6466]]}, "structure_after_r2scan": {"lattice_angstrom": [[9.567, 5.524, 0.0], [-9.567, 5.524, 0.0], [0.0, 0.0, 47.575]], "sites_fractional": [["Ga", 0.9978, 0.4952, 0.5898], ["Ga", 0.1624, 0.8315, 0.5888], ["Ga", 0.9963, 0.0009, 0.5907], ["Ga", 0.1754, 0.3354, 0.5891], ["Ga", 0.3285, 0.6679, 0.589], ["Ga", 0.3282, 0.162, 0.5886], ["Ga", 0.5006, 0.5066, 0.5886], ["Ga", 0.6648, 0.833, 0.5889], ["Ga", 0.5042, 0.0023, 0.59], ["Ga", 0.6642, 0.3389, 0.5903], ["Ga", 0.8326, 0.6673, 0.592], ["Ga", 0.8352, 0.1677, 0.5894], ["N", 0.1615, 0.6654, 0.576], ["N", 0.334, 0.9969, 0.5765], ["N", 0.1639, 0.1631, 0.5758], ["N", 0.335, 0.5059, 0.5752], ["N", 0.498, 0.8346, 0.5761], ["N", 0.4956, 0.3343, 0.5766], ["N", 0.6693, 0.6692, 0.576], ["N", 0.8307, 0.0005, 0.5761], ["N", 0.6688, 0.1717, 0.5771], ["N", 0.833, 0.5006, 0.577], ["N", 0.9989, 0.8356, 0.5766], ["N", 0.0029, 0.3311, 0.5762], ["Ga", 0.1658, 0.6664, 0.5351], ["Ga", 0.3335, 0.9992, 0.5353], ["Ga", 0.1657, 0.1658, 0.5351], ["Ga", 0.3336, 0.5008, 0.5348], ["Ga", 0.4997, 0.8335, 0.5352], ["Ga", 0.4995, 0.3336, 0.5353], ["Ga", 0.6678, 0.6672, 0.5352], ["Ga", 0.8334, 0.0002, 0.5352], ["Ga", 0.6672, 0.1677, 0.5356], ["Ga", 0.8335, 0.5007, 0.5358], ["Ga", 0.9993, 0.8336, 0.5357], ["Ga", 0.0005, 0.333, 0.5353], ["N", 0.0, 0.5, 0.5217], ["N", 0.1667, 0.8333, 0.5217], ["N", 0.0, 0.0, 0.5217], ["N", 0.1667, 0.3333, 0.5217], ["N", 0.3333, 0.6667, 0.5217], ["N", 0.3333, 0.1667, 0.5217], ["N", 0.5, 0.5, 0.5217], ["N", 0.6667, 0.8333, 0.5217], ["N", 0.5, 0.0, 0.5217], ["N", 0.6667, 0.3333, 0.5217], ["N", 0.8333, 0.6667, 0.5217], ["N", 0.8333, 0.1667, 0.5217], ["Ga", 0.0, 0.5, 0.4806], ["Ga", 0.1667, 0.8333, 0.4806], ["Ga", 0.0, 0.0, 0.4806], ["Ga", 0.1667, 0.3333, 0.4806], ["Ga", 0.3333, 0.6667, 0.4806], ["Ga", 0.3333, 0.1667, 0.4806], ["Ga", 0.5, 0.5, 0.4806], ["Ga", 0.6667, 0.8333, 0.4806], ["Ga", 0.5, 0.0, 0.4806], ["Ga", 0.6667, 0.3333, 0.4806], ["Ga", 0.8333, 0.6667, 0.4806], ["Ga", 0.8333, 0.1667, 0.4806], ["N", 0.1667, 0.6667, 0.4671], ["N", 0.3333, 1.0, 0.4671], ["N", 0.1667, 0.1667, 0.4671], ["N", 0.3333, 0.5, 0.4671], ["N", 0.5, 0.8333, 0.4671], ["N", 0.5, 0.3333, 0.4671], ["N", 0.6667, 0.6667, 0.4671], ["N", 0.8333, 1.0, 0.4671], ["N", 0.6667, 0.1667, 0.4671], ["N", 0.8333, 0.5, 0.4671], ["N", 0.0, 0.8333, 0.4671], ["N", 1.0, 0.3333, 0.4671], ["Ga", 0.1667, 0.6667, 0.426], ["Ga", 0.3333, 1.0, 0.426], ["Ga", 0.1667, 0.1667, 0.426], ["Ga", 0.3333, 0.5, 0.426], ["Ga", 0.5, 0.8333, 0.426], ["Ga", 0.5, 0.3333, 0.426], ["Ga", 0.6667, 0.6667, 0.426], ["Ga", 0.8333, 1.0, 0.426], ["Ga", 0.6667, 0.1667, 0.426], ["Ga", 0.8333, 0.5, 0.426], ["Ga", 0.0, 0.8333, 0.426], ["Ga", 1.0, 0.3333, 0.426], ["N", 0.0, 0.5, 0.4125], ["N", 0.1667, 0.8333, 0.4125], ["N", 0.0, 0.0, 0.4125], ["N", 0.1667, 0.3333, 0.4125], ["N", 0.3333, 0.6667, 0.4125], ["N", 0.3333, 0.1667, 0.4125], ["N", 0.5, 0.5, 0.4125], ["N", 0.6667, 0.8333, 0.4125], ["N", 0.5, 0.0, 0.4125], ["N", 0.6667, 0.3333, 0.4125], ["N", 0.8333, 0.6667, 0.4125], ["N", 0.8333, 0.1667, 0.4125], ["Ga", 0.0, 0.5, 0.3714], ["Ga", 0.1667, 0.8333, 0.3714], ["Ga", 0.0, 0.0, 0.3714], ["Ga", 0.1667, 0.3333, 0.3714], ["Ga", 0.3333, 0.6667, 0.3714], ["Ga", 0.3333, 0.1667, 0.3714], ["Ga", 0.5, 0.5, 0.3714], ["Ga", 0.6667, 0.8333, 0.3714], ["Ga", 0.5, 0.0, 0.3714], ["Ga", 0.6667, 0.3333, 0.3714], ["Ga", 0.8333, 0.6667, 0.3714], ["Ga", 0.8333, 0.1667, 0.3714], ["N", 0.1667, 0.6667, 0.3579], ["N", 0.3333, 1.0, 0.3579], ["N", 0.1667, 0.1667, 0.3579], ["N", 0.3333, 0.5, 0.3579], ["N", 0.5, 0.8333, 0.3579], ["N", 0.5, 0.3333, 0.3579], ["N", 0.6667, 0.6667, 0.3579], ["N", 0.8333, 1.0, 0.3579], ["N", 0.6667, 0.1667, 0.3579], ["N", 0.8333, 0.5, 0.3579], ["N", 0.0, 0.8333, 0.3579], ["N", 1.0, 0.3333, 0.3579], ["H", 0.3333, 1.0, 0.3365], ["H", 0.1667, 0.1667, 0.3365], ["H", 0.3333, 0.5, 0.3365], ["H", 0.5, 0.8333, 0.3365], ["H", 0.6667, 0.6667, 0.3365], ["H", 0.6667, 0.1667, 0.3365], ["H", 0.8333, 0.5, 0.3365], ["H", 0.0, 0.8333, 0.3365], ["H", 1.0, 0.3333, 0.3365], ["Ga", 0.9962, 0.4952, 0.9997], ["Ga", 0.1717, 0.8361, 0.9997], ["Ga", 0.006, 0.003, 0.0], ["Ga", 0.1662, 0.3339, 0.0013], ["Ga", 0.3315, 0.6654, 0.9976], ["Ga", 0.3338, 0.1666, 0.9991], ["Ga", 0.4996, 0.5001, 0.0066], ["Ga", 0.6664, 0.833, 0.9989], ["Ga", 0.5019, 0.9979, 0.9995], ["Ga", 0.6654, 0.3333, 0.0005], ["Ga", 0.8382, 0.6674, 0.9983], ["Ga", 0.8323, 0.1626, 0.9995], ["N", 0.1645, 0.6642, 0.0126], ["N", 0.3366, 0.0023, 0.013], ["N", 0.1713, 0.1692, 0.0142], ["N", 0.3339, 0.5022, 0.0141], ["N", 0.4996, 0.8309, 0.0132], ["N", 0.4972, 0.3319, 0.014], ["N", 0.6703, 0.6667, 0.0124], ["N", 0.8349, 0.9978, 0.0132], ["N", 0.6666, 0.1646, 0.0135], ["N", 0.8332, 0.5008, 0.0137], ["N", 0.0035, 0.8347, 0.0131], ["N", 0.9977, 0.3313, 0.0135], ["Ga", 0.1663, 0.6663, 0.0538], ["Ga", 0.3339, 0.0002, 0.0542], ["Ga", 0.1674, 0.1667, 0.0546], ["Ga", 0.3319, 0.5009, 0.0552], ["Ga", 0.4998, 0.833, 0.0539], ["Ga", 0.4993, 0.3313, 0.0552], ["Ga", 0.6695, 0.6689, 0.0546], ["Ga", 0.8337, 0.0001, 0.0541], ["Ga", 0.6667, 0.1657, 0.0542], ["Ga", 0.8338, 0.5006, 0.0543], ["Ga", 0.0008, 0.8337, 0.054], ["Ga", 0.9989, 0.333, 0.0544], ["N", 0.0, 0.5, 0.068], ["N", 0.1667, 0.8333, 0.068], ["N", 0.0, 0.0, 0.068], ["N", 0.1667, 0.3333, 0.068], ["N", 0.3333, 0.6667, 0.068], ["N", 0.3333, 0.1667, 0.068], ["N", 0.5, 0.5, 0.068], ["N", 0.6667, 0.8333, 0.068], ["N", 0.5, 0.0, 0.068], ["N", 0.6667, 0.3333, 0.068], ["N", 0.8333, 0.6667, 0.068], ["N", 0.8333, 0.1667, 0.068], ["Ga", 0.0, 0.5, 0.1092], ["Ga", 0.1667, 0.8333, 0.1092], ["Ga", 0.0, 0.0, 0.1092], ["Ga", 0.1667, 0.3333, 0.1092], ["Ga", 0.3333, 0.6667, 0.1092], ["Ga", 0.3333, 0.1667, 0.1092], ["Ga", 0.5, 0.5, 0.1092], ["Ga", 0.6667, 0.8333, 0.1092], ["Ga", 0.5, 0.0, 0.1092], ["Ga", 0.6667, 0.3333, 0.1092], ["Ga", 0.8333, 0.6667, 0.1092], ["Ga", 0.8333, 0.1667, 0.1092], ["N", 0.1667, 0.6667, 0.1226], ["N", 0.3333, 1.0, 0.1226], ["N", 0.1667, 0.1667, 0.1226], ["N", 0.3333, 0.5, 0.1226], ["N", 0.5, 0.8333, 0.1226], ["N", 0.5, 0.3333, 0.1226], ["N", 0.6667, 0.6667, 0.1226], ["N", 0.8333, 1.0, 0.1226], ["N", 0.6667, 0.1667, 0.1226], ["N", 0.8333, 0.5, 0.1226], ["N", 0.0, 0.8333, 0.1226], ["N", 1.0, 0.3333, 0.1226], ["Ga", 0.1667, 0.6667, 0.1638], ["Ga", 0.3333, 1.0, 0.1638], ["Ga", 0.1667, 0.1667, 0.1638], ["Ga", 0.3333, 0.5, 0.1638], ["Ga", 0.5, 0.8333, 0.1638], ["Ga", 0.5, 0.3333, 0.1638], ["Ga", 0.6667, 0.6667, 0.1638], ["Ga", 0.8333, 1.0, 0.1638], ["Ga", 0.6667, 0.1667, 0.1638], ["Ga", 0.8333, 0.5, 0.1638], ["Ga", 0.0, 0.8333, 0.1638], ["Ga", 1.0, 0.3333, 0.1638], ["N", 0.0, 0.5, 0.1772], ["N", 0.1667, 0.8333, 0.1772], ["N", 0.0, 0.0, 0.1772], ["N", 0.1667, 0.3333, 0.1772], ["N", 0.3333, 0.6667, 0.1772], ["N", 0.3333, 0.1667, 0.1772], ["N", 0.5, 0.5, 0.1772], ["N", 0.6667, 0.8333, 0.1772], ["N", 0.5, 0.0, 0.1772], ["N", 0.6667, 0.3333, 0.1772], ["N", 0.8333, 0.6667, 0.1772], ["N", 0.8333, 0.1667, 0.1772], ["Ga", 0.0, 0.5, 0.2184], ["Ga", 0.1667, 0.8333, 0.2184], ["Ga", 0.0, 0.0, 0.2184], ["Ga", 0.1667, 0.3333, 0.2184], ["Ga", 0.3333, 0.6667, 0.2184], ["Ga", 0.3333, 0.1667, 0.2184], ["Ga", 0.5, 0.5, 0.2184], ["Ga", 0.6667, 0.8333, 0.2184], ["Ga", 0.5, 0.0, 0.2184], ["Ga", 0.6667, 0.3333, 0.2184], ["Ga", 0.8333, 0.6667, 0.2184], ["Ga", 0.8333, 0.1667, 0.2184], ["N", 0.1667, 0.6667, 0.2318], ["N", 0.3333, 1.0, 0.2318], ["N", 0.1667, 0.1667, 0.2318], ["N", 0.3333, 0.5, 0.2318], ["N", 0.5, 0.8333, 0.2318], ["N", 0.5, 0.3333, 0.2318], ["N", 0.6667, 0.6667, 0.2318], ["N", 0.8333, 1.0, 0.2318], ["N", 0.6667, 0.1667, 0.2318], ["N", 0.8333, 0.5, 0.2318], ["N", 0.0, 0.8333, 0.2318], ["N", 1.0, 0.3333, 0.2318], ["H", 0.3333, 1.0, 0.2533], ["H", 0.1667, 0.1667, 0.2533], ["H", 0.3333, 0.5, 0.2533], ["H", 0.5, 0.8333, 0.2533], ["H", 0.6667, 0.6667, 0.2533], ["H", 0.6667, 0.1667, 0.2533], ["H", 0.8333, 0.5, 0.2533], ["H", 0.0, 0.8333, 0.2533], ["H", 1.0, 0.3333, 0.2533], ["O", 0.307, 0.8318, 0.6779], ["Lu", 0.1935, 0.8505, 0.713], ["Zr", 0.5577, 0.5202, 0.8253], ["O", 0.9714, 0.995, 0.6292], ["O", 0.3699, 0.1104, 0.79], ["O", 0.4889, 0.1622, 0.6735], ["O", 0.0437, 0.459, 0.6825], ["O", 0.6556, 0.1698, 0.8466], ["O", 0.3722, 0.3894, 0.8466], ["O", 0.6322, 0.7544, 0.6887], ["O", 0.3287, 0.1438, 0.6273], ["Zr", 0.7712, 0.2842, 0.8168], ["O", 0.3074, 0.3665, 0.9089], ["Zr", 0.7615, 0.1574, 0.7239], ["O", 0.3134, 0.1313, 0.7275], ["O", 0.5021, 0.6645, 0.8993], ["O", 0.2699, 0.8651, 0.7558], ["O", 0.3262, 0.9119, 0.8394], ["O", 0.1669, 0.5688, 0.7862], ["Zr", 0.6772, 0.7907, 0.8799], ["Lu", 0.7985, 0.976, 0.6543], ["O", 0.1319, 0.3766, 0.8631], ["O", 0.1867, 0.8368, 0.9603], ["O", 0.3186, 0.6774, 0.6279], ["Lu", 0.0547, 0.9872, 0.8846], ["Zr", 0.4308, 0.8053, 0.8352], ["O", 0.0114, 0.4756, 0.6278], ["Zr", 0.1015, 0.6798, 0.7694], ["O", 0.2151, 0.9784, 0.9067], ["Zr", 0.3352, 0.4896, 0.8787], ["O", 0.3332, 0.6613, 0.9601], ["O", 0.4681, 0.6422, 0.8241], ["O", 0.1754, 0.3428, 0.9635], ["Zr", 0.1234, 0.0934, 0.7067], ["O", 0.8511, 0.8522, 0.9007], ["O", 0.1617, 0.8307, 0.6294], ["Lu", 0.4793, 0.6711, 0.6496], ["Zr", 0.388, 0.0413, 0.9339], ["O", 0.0286, 0.0344, 0.9623], ["O", 0.348, 0.538, 0.6836], ["O", 0.6779, 0.1597, 0.7826], ["O", 0.6996, 0.6445, 0.8556], ["O", 0.5061, 0.4016, 0.6924], ["O", 0.825, 0.2674, 0.8959], ["Lu", 0.6828, 0.2047, 0.6529], ["O", 0.4168, 0.9092, 0.9041], ["O", 0.8717, 0.6813, 0.96], ["O", 0.5453, 0.3387, 0.7507], ["O", 0.6462, 0.3262, 0.9635], ["Zr", 0.6975, 0.5221, 0.7693], ["O", 0.8241, 0.1551, 0.9606], ["Lu", 0.82, 0.8531, 0.7234], ["O", 0.6477, 0.8355, 0.6274], ["Zr", 0.3173, 0.2495, 0.7697], ["Zr", 0.026, 0.6734, 0.9428], ["O", 0.5192, 0.0251, 0.6297], ["O", 0.6922, 0.4186, 0.8089], ["O", 0.2256, 0.3641, 0.7912], ["Zr", 0.4698, 0.0155, 0.7733], ["O", 0.3288, 0.1603, 0.9591], ["O", 0.1937, 0.9987, 0.679], ["Lu", 0.4914, 0.8027, 0.9357], ["Zr", 0.5146, 0.2402, 0.7142], ["Zr", 0.5125, 0.5745, 0.7096], ["O", 0.1047, 0.2436, 0.6864], ["O", 0.8464, 0.6802, 0.6295], ["O", 0.8382, 0.1679, 0.6299], ["O", 0.6868, 0.9614, 0.9072], ["O", 0.1304, 0.1139, 0.7906], ["O", 0.6426, 0.3409, 0.6292], ["O", 0.13, 0.6264, 0.7274], ["O", 0.2076, 0.3387, 0.6266], ["O", 0.6099, 0.9044, 0.856], ["O", 0.7364, 0.6611, 0.7998], ["O", 0.3721, 0.5477, 0.7391], ["Lu", 0.7805, 0.2956, 0.9401], ["O", 0.681, 0.6438, 0.7378], ["Lu", 0.851, 0.9942, 0.9376], ["O", 0.9227, 0.9447, 0.6851], ["O", 0.9523, 0.3265, 0.7363], ["Lu", 0.221, 0.812, 0.8794], ["Lu", 0.365, 0.5883, 0.7823], ["O", 0.0498, 0.8244, 0.8558], ["Zr", 0.1917, 0.2175, 0.939], ["O", 0.2893, 0.6638, 0.8644], ["Lu", 0.0435, 0.3133, 0.6492], ["Lu", 0.8869, 0.6531, 0.8321], ["Zr", 0.6333, 0.086, 0.8857], ["Lu", 0.004, 0.2115, 0.7695], ["O", 0.6688, 0.8349, 0.9605], ["O", 0.5048, 0.5221, 0.6275], ["O", 0.0426, 0.7661, 0.8], ["Zr", 0.9345, 0.5115, 0.7109], ["O", 0.9516, 0.2442, 0.8124], ["O", 0.9116, 0.4738, 0.8405], ["O", 0.0325, 0.9095, 0.7299], ["O", 0.4869, 0.9786, 0.9606], ["O", 0.7394, 0.3277, 0.7042], ["Zr", 0.3415, 0.9896, 0.651], ["Lu", 0.9894, 0.8375, 0.6536], ["Lu", 0.1758, 0.4302, 0.7141], ["O", 0.9712, 0.4872, 0.9599], ["O", 0.4786, 0.4568, 0.7856], ["Lu", 0.1455, 0.646, 0.654], ["O", 0.567, 0.1765, 0.914], ["O", 0.1236, 0.0984, 0.8459], ["Zr", 0.1398, 0.2691, 0.8289], ["O", 0.8876, 0.5561, 0.7524], ["O", 0.453, 0.8411, 0.792], ["O", 0.999, 0.6859, 0.6865], ["O", 0.8374, 0.0397, 0.7421], ["O", 0.1715, 0.2504, 0.7397], ["Lu", 0.9923, 0.4431, 0.8769], ["O", 0.0355, 0.1316, 0.9111], ["Lu", 0.1771, 0.9701, 0.818], ["O", 0.55, 0.0795, 0.7322], ["O", 0.7538, 0.1001, 0.6846], ["O", 0.0481, 0.6282, 0.9019], ["Lu", 0.4612, 0.3372, 0.6477]]}, "definitions": "The barrier for holes is the channel's valence edge less the insulator's, and that for electrons is the insulator's conduction edge less the channel's. By our own rule, the glass's valence edge passes over one filled level for every 20 anions, which in oxides usually puts it 0.2 to 0.7 eV under the highest, and with nitrogen can put it further. Its conduction edge passes over up to as many empty levels that are spread over fewer than ten atoms.", "run_times": ["r²SCAN and HSE06 on the channel's crystal (4 atoms): 11 s on 16 vCPUs (Intel Xeon).", "melt, quench and vibrations of the glass with PET-MAD, 6 runs (99 atoms): 1,345 to 3,132 s each on 4 vCPUs (AMD EPYC, Intel Xeon).", "r²SCAN relaxation of the glass in the DFT code, 6 runs (99 atoms): 239 to 642 s each on 16 vCPUs (AMD EPYC, Intel Xeon).", "levels of the glass in the DFT code, once with HSE06 and twice with dielectric-dependent PBE0, 6 runs (99 atoms): 578 to 1,385 s each on 16 vCPUs (AMD EPYC, Intel Xeon).", "melt and quench of the insulator on the channel with PET-MAD, 10 runs (287 atoms): 1,192 to 1,655 s each on 16 vCPUs (AMD EPYC).", "r²SCAN relaxation of the stack in the DFT code, 10 runs (377 atoms): 521 to 1,500 s each on 16 vCPUs (Intel Xeon)."]}